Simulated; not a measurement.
{"formula": "Mg3Ag6In2", "space_group": "C2/m", "property": "electric field gradients and quadrupole couplings", "method": {"name": "r²SCAN", "program": "dft", "known_error": "In our tests on 74 crystals, 83 quadrupole couplings of various elements lay typically 10% from the measured ones, and within 25% four times in five, though small ones can be far off."}, "notes": ["The gradients are for atoms at rest. Vzz is the tensor's principal value of largest size. A coupling is the size of eQVzz/h, for the isotope's tabulated quadrupole moment Q (Stone, IAEA, INDC(NDS)-0833, 2021). A site's number counts its element's sites in the structure's order.", "Spin–orbit coupling is left out, which can move the gradients at and beside In. In our tests it moved some heavy elements' by next to nothing, and Bi's in Bi₂Se₃ by over half."], "caution": "Some of these results are doubtful; see the notes after them.", "values": {"sites": {"Mg1": {"Vzz_1e21_V_per_m2": 1.81, "asymmetry": 0.98, "isotope": "25Mg", "quadrupole_coupling_size_MHz": 8.7, "highest_NQR_line_MHz": 2.31}, "Mg2": {"Vzz_1e21_V_per_m2": -0.83, "asymmetry": 0.64, "isotope": "25Mg", "quadrupole_coupling_size_MHz": 3.99, "highest_NQR_line_MHz": 1.12}, "Ag1": {"Vzz_1e21_V_per_m2": -4.98, "asymmetry": 0.1}, "Ag2": {"Vzz_1e21_V_per_m2": 3.43, "asymmetry": 0.95}, "In": {"Vzz_1e21_V_per_m2": -8.68, "asymmetry": 0.07, "Vzz_axis": "at 39° to its shortest bond (to Ag)", "isotope": "115In", "quadrupole_coupling_size_MHz": 162, "highest_NQR_line_MHz": 27.0}}}, "structure": {"cell": {"a": 5.989, "b": 7.753, "c": 9.181, "beta": 98.85}, "sites": [["Mg", "2a", 0, 0, 0], ["Mg", "4i", 0.2077, 0, 0.3379], ["Ag", "4h", 0, 0.2527, 0.5], ["Ag", "8j", 0.1083, 0.2996, 0.8663], ["In", "4i", 0.281, 0, 0.6907]], "relaxed_in": "r²SCAN", "starting_structure": "a calculated one from the Alexandria database"}, "ground_state": {"method": "r²SCAN", "program": "dft", "energy_above_hull_meV_per_atom": 64, "magnetic_order": "none"}, "notes_on_the_results": {"notes": ["By Löwdin's projections, In's p orbital along the axis of Vzz holds 1.12 electrons, and the two across it 1.01 each on average. These counts move charge from anions to cations, so they compare only between sites with like neighbours, and to about 0.03 electron. In our tests an imbalance of under 0.2 electron followed the gradient poorly.", "At Mg1, Mg2, Ag1 and Ag2, a coarser mesh of k-points may change the gradient by up to a quarter, or by 0.04 × 10²¹ V/m² where it is small.", "Where the asymmetry is near 1, Vzz's sign and axis say little."]}, "run_times": {"this_property": ["r²SCAN single point with electric field gradients, 2 runs (11 atoms): 26 s (864 k-points) and 34 s (486 k-points) on 16 vCPUs.", "r²SCAN single point (11 atoms, 486 k-points): 17 s on 16 vCPUs (AMD EPYC).", "Together these used 21 vCPU-minutes."]}}